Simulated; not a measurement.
{"material": "Fm-3m ScB₁₂(100) on Fm-3m ZrN(100)", "family": "joints between two conductors", "design": {"substrate": "ZrN", "film": "ScB12", "fit": 1}, "method": "One abrupt interface between two stoichiometric slabs in vacuum, at 0 K, with the film strained to the substrate. Indices are on the axes of each space group's standard setting. Each crystal was relaxed beforehand in r²SCAN+rVV10 in VASP. The learned potential PET-MAD ranked its faces and endings, and with D3 chose the arrangement, and but for magnetic metals and some other magnets set the film's thinning and inner displacements and each slab's far face, which DFT holds as they are. r²SCAN+rVV10 in our DFT code (PAW, 480 eV, dipole correction) relaxed up to 6 Å on each side of the interface, and the same atoms of each slab alone, for up to three pairs of endings. The values are those of the pair with the highest work of separation less the cost of its two cuts, which is the potential's less what the bare slabs gain in DFT.", "check_against_measurements": {"summary": "The works were compared with published values for 30 pairs. The 6 pairs of solid elements, whose values rest on estimated surface energies, were 0.27 J/m² off (root mean square), but the 24 of a metal on a carbide, nitride or boride, mostly measured as liquid drops and then raised by 28% (the median by which the solid metals' calculated surface energies exceed their liquids' measured surface tensions), were 1.3 J/m² too high on average, and their differences hardly beat predicting none (1.15 against 1.26 J/m²). The work functions of 41 faces, nearly all of elements, were 0.31 eV off, and 0.11 eV too low on average. Works between other compounds, and the distance, are unchecked. About a fifth of the library was added after this comparison: most of its magnets, ordered alloys and semimetals, every crystal of over 24 atoms, and those with Pr, Nd or a noble gas.", "properties": {"work of separation": {"bar": "missed, with an error in a change of 1.18 J/m², against a bar of 0.45 and 1.44 for predicting no change", "least_change_taken_as_resolved": "1.45 J/m²"}, "contact potential": {"bar": "missed, with an error in a change of 0.41 eV, against a bar of 0.30 and 0.82 for predicting no change", "least_change_taken_as_resolved": "0.45 eV"}}}, "warnings": ["Nothing tests how far the two crystals would react in time, or whether this interface could be grown. Other faces, endings or oxygen contents can give very different values."], "caution": "Some of these results are doubtful; see the notes after them.", "substrate": {"formula": "ZrN", "space_group": "Fm-3m", "lattice_lengths_A": [4.58, 4.58, 4.58], "face": "(100)", "cells_in_the_ending": 1, "outer_planes_before_relaxing": "ZrN, ZrN at 2.3 Å", "on_the_relaxed_bare_face": "each element's outermost atom lies at a depth of 0.0 Å for N and 0.1 Å for Zr", "bare_work_function_eV": 2.09}, "film": {"formula": "ScB12", "space_group": "Fm-3m", "lattice_lengths_A": [7.398, 7.398, 7.398], "face": "(100)", "cells_in_the_ending": 1, "outer_planes_before_relaxing": "B₄, B₄ at 1.2 Å, ScB₄ at 2.4 Å", "on_the_relaxed_bare_face": "each element's outermost atom lies at a depth of 0.0 Å for B and 2.5 Å for Sc", "note": "The lattice lengths are the unstrained crystal's, and the bare levels the strained film's.", "bare_work_function_eV": 4.89}, "fit": "2 cells of ScB₁₂(100) on 5 of ZrN(100), with [010] along [01-3], in 52.4 Å² and 138 atoms; the film is strained by −2.1% and −2.1% in the plane and +1.7% along its normal", "values": {"work_of_separation_J_per_m2": 2.79, "shortest_distance_across_A": 1.59, "contact_potential_eV": 2.8}, "standard_errors": {}, "definitions": {"work_of_separation_J_per_m2": "The energy to part the interface into two relaxed slabs, with the film still strained.", "shortest_distance_across_A": "The shortest distance between an atom of the substrate and one of the film.", "contact_potential_eV": "The film's work function less the substrate's, on the bare faces that join."}, "search": ["the learned potential PET-MAD, with D3's dispersion, relaxed 30 placings of 2 pairs of endings, and has a work of separation of 2.99 J/m² for this one", "ZrN ends, before relaxing and in one cell of its face, in ZrN, ZrN at 2.3 Å", "ScB₁₂ ends, before relaxing and in one cell of its face, in B₄, B₄ at 1.2 Å, ScB₄ at 2.4 Å"], "other_endings": ["in the same DFT with ScB₁₂ ending in ScB₄, B₄ at 1.3 Å, B₄ at 2.4 Å, which ranks 0.88 J/m² behind: contact potential +2.09 eV and work of separation 1.80 J/m², with a bare work function of 4.18 eV for ScB₁₂ and B–Zr nearest across (its joined cell's furthest atom, of Sc, moved 0.48 Å; less sure, for a slab that may have changed form)"], "bonding": "shortest distance across 1.59 Å (B–N, the film's atom first); contacts within 1.17 times their covalent radii and 0.7 Å of both atoms' shortest: B–N 3.8 per nm² at 1.59 Å, B–Zr 28.6 per nm² at 2.30–3.03 Å", "structure": {"cell_A": [[3.239, 6.477, 0.0], [-6.477, 3.239, 0.0], [0.0, 0.0, 38.4]], "symbols": "Zr N Zr N Zr N Zr N Zr N Zr N Zr N Zr N Zr N Zr N Zr N Zr N Zr N Zr N Zr N Zr N Zr N Zr N Zr N Zr N Zr N Zr N Zr N Zr N Zr N Zr N Zr N Zr N Zr N Zr N Sc B B B B B B B B B B B B Sc B B B B B B B B B B B B Sc B B B B B B B B B B B B Sc B B B B B B B B B B B B Sc B B B B B B B B B B B B Sc B B B B B B B B B B B B", "substrate_atoms": 60, "positions_from_the_learned_potential_A": [[-1.62, 4.86, 7.61], [-3.23, 6.48, 7.41], [-3.24, 3.24, 9.8], [-1.62, 4.86, 9.76], [-1.62, 4.86, 12.07], [-0.0, 3.24, 12.07], [-3.24, 3.24, 14.36], [-1.62, 4.86, 14.36], [-1.65, 4.84, 16.65], [-3.24, 3.22, 16.69], [-3.16, 3.16, 19.45], [-1.63, 4.78, 18.83], [-1.62, 8.1, 7.61], [-6.47, 3.24, 7.41], [-3.24, 6.48, 9.8], [-1.62, 8.1, 9.76], [-1.62, 8.1, 12.07], [-0.0, 6.48, 12.07], [-3.24, 6.48, 14.36], [-1.62, 8.1, 14.36], [-1.64, 8.14, 16.67], [-3.24, 6.48, 16.77], [-3.24, 6.48, 19.12], [-1.75, 8.21, 18.91], [-4.86, 4.86, 7.61], [0.0, 3.24, 7.41], [-3.24, 9.71, 9.8], [-4.86, 4.86, 9.76], [-4.86, 4.86, 12.07], [-3.24, 3.24, 12.07], [0.0, 0.0, 14.36], [-4.86, 4.86, 14.36], [-4.84, 4.82, 16.67], [-6.47, 3.26, 16.69], [-0.08, 0.08, 19.44], [-4.72, 4.74, 18.91], [1.62, 4.86, 7.61], [0.0, 6.48, 7.41], [-0.0, 3.24, 9.8], [1.62, 4.86, 9.76], [1.62, 4.86, 12.07], [-3.24, 6.48, 12.07], [0.0, 3.24, 14.36], [1.62, 4.86, 14.36], [1.65, 4.87, 16.64], [0.02, 3.23, 16.69], [-0.03, 3.25, 18.96], [1.64, 4.93, 18.83], [-1.62, 1.62, 7.61], [-3.23, 3.24, 7.41], [-0.0, 6.48, 9.8], [-1.62, 1.62, 9.76], [-1.62, 1.62, 12.07], [-0.0, 0.0, 12.07], [0.0, 6.48, 14.36], [-1.62, 1.62, 14.36], [-1.62, 1.62, 16.64], [-0.02, 6.49, 16.69], [0.03, 6.46, 18.96], [-1.62, 1.62, 18.8], [-0.74, 7.26, 30.59], [-3.12, 5.39, 30.99], [-3.49, 7.01, 30.75], [-3.91, 3.8, 30.99], [-5.43, 3.13, 30.76], [-2.83, 8.3, 29.82], [1.44, 6.17, 29.49], [-2.98, 2.88, 29.72], [-1.82, 5.2, 29.73], [-1.9, 7.84, 28.48], [0.39, 6.7, 28.3], [-3.48, 1.87, 28.43], [-1.3, 6.21, 28.44], [2.44, 5.66, 27.14], [-4.63, 2.39, 27.16], [-0.29, 5.6, 27.13], [-2.42, 6.81, 27.16], [-2.38, 1.41, 27.13], [0.18, 6.8, 25.83], [-1.77, 7.77, 25.81], [-1.4, 6.08, 25.92], [-3.44, 2.02, 25.92], [1.24, 6.27, 24.61], [-2.81, 8.29, 24.59], [-1.95, 5.02, 24.72], [-2.93, 3.09, 24.71], [-0.79, 7.27, 23.57], [-3.06, 5.65, 23.36], [-3.43, 7.29, 23.35], [-4.08, 3.57, 23.34], [-5.63, 2.93, 23.34], [-3.18, 8.53, 21.79], [1.63, 6.04, 21.97], [-3.06, 2.78, 22.18], [-1.87, 5.37, 22.16], [-1.92, 8.03, 20.47], [0.29, 6.56, 21.28], [-0.41, 8.02, 21.23], [-1.34, 6.54, 21.1], [0.88, 2.4, 30.59], [1.74, 7.01, 30.99], [-1.87, 2.15, 30.75], [0.95, 5.42, 30.99], [-0.57, 4.75, 30.76], [-1.21, 3.45, 29.82], [-3.41, 4.55, 29.49], [1.88, 4.5, 29.72], [-0.2, 0.34, 29.73], [-0.29, 2.98, 28.48], [-4.47, 5.08, 28.3], [1.38, 3.49, 28.43], [0.31, 1.35, 28.44], [-2.42, 4.04, 27.14], [0.22, 4.01, 27.16], [-5.15, 3.99, 27.13], [-0.8, 1.95, 27.16], [-4.0, 6.27, 27.13], [-4.67, 5.18, 25.83], [-0.15, 2.91, 25.81], [0.22, 1.22, 25.92], [1.42, 3.64, 25.92], [-3.64, 4.66, 24.61], [-1.22, 3.45, 24.6], [2.93, 6.63, 24.72], [1.97, 4.7, 24.72], [0.8, 2.44, 23.56], [-1.35, 0.81, 23.39], [-1.87, 2.42, 23.39], [0.82, 5.12, 23.36], [-0.8, 4.61, 23.36], [-1.62, 3.68, 21.98], [-3.29, 4.43, 21.8], [1.88, 4.35, 22.16], [-0.17, 0.46, 22.17], [-0.29, 3.16, 21.28], [-4.56, 4.93, 20.47], [1.34, 3.18, 21.1], [0.4, 1.7, 21.22]], "relaxed_positions_A": [[-1.62, 4.86, 7.61], [-3.23, 6.48, 7.41], [-3.24, 3.24, 9.8], [-1.62, 4.86, 9.76], [-1.62, 4.86, 12.07], [0.0, 3.24, 12.07], [-3.24, 3.24, 14.36], [-1.62, 4.86, 14.36], [-1.64, 4.84, 16.67], [-3.24, 3.23, 16.7], [-3.15, 3.15, 19.42], [-1.63, 4.78, 18.84], [-1.62, 8.1, 7.61], [-6.47, 3.24, 7.41], [-3.24, 6.48, 9.8], [-1.62, 8.1, 9.76], [-1.62, 8.1, 12.07], [0.0, 6.48, 12.07], [-3.24, 6.48, 14.36], [-1.62, 8.1, 14.36], [-1.64, 8.13, 16.68], [-3.24, 6.48, 16.76], [-3.24, 6.48, 19.09], [-1.76, 8.21, 18.92], [-4.86, 4.86, 7.61], [0.0, 3.24, 7.41], [-3.24, 9.71, 9.8], [-4.86, 4.86, 9.76], [-4.86, 4.86, 12.07], [-3.24, 3.24, 12.07], [0.0, 0.0, 14.36], [-4.86, 4.86, 14.36], [-4.84, 4.82, 16.68], [-6.47, 3.25, 16.7], [-0.08, 0.09, 19.41], [-4.71, 4.74, 18.91], [1.62, 4.86, 7.61], [0.0, 6.48, 7.41], [-0.0, 3.24, 9.8], [1.62, 4.86, 9.76], [1.62, 4.86, 12.07], [-3.24, 6.48, 12.07], [0.0, 3.24, 14.36], [1.62, 4.86, 14.36], [1.64, 4.87, 16.66], [0.01, 3.24, 16.69], [-0.02, 3.23, 18.98], [1.64, 4.93, 18.84], [-1.62, 1.62, 7.61], [-3.23, 3.24, 7.41], [-0.0, 6.48, 9.8], [-1.62, 1.62, 9.76], [-1.62, 1.62, 12.07], [0.0, 0.0, 12.07], [0.0, 6.48, 14.36], [-1.62, 1.62, 14.36], [-1.62, 1.62, 16.65], [-0.01, 6.47, 16.69], [0.02, 6.48, 18.98], [-1.62, 1.62, 18.78], [-0.74, 7.26, 30.6], [-3.12, 5.39, 31.01], [-3.5, 7.01, 30.77], [-3.91, 3.8, 31.0], [-5.43, 3.13, 30.77], [-2.83, 8.3, 29.84], [1.44, 6.16, 29.51], [-2.98, 2.88, 29.74], [-1.82, 5.2, 29.75], [-1.91, 7.84, 28.49], [0.38, 6.69, 28.31], [-3.48, 1.86, 28.44], [-1.31, 6.2, 28.45], [2.44, 5.66, 27.16], [-4.64, 2.39, 27.17], [-0.29, 5.6, 27.15], [-2.42, 6.81, 27.17], [-2.38, 1.4, 27.15], [0.18, 6.79, 25.85], [-1.77, 7.77, 25.83], [-1.4, 6.08, 25.93], [-3.44, 2.01, 25.94], [1.22, 6.27, 24.62], [-2.81, 8.29, 24.6], [-1.97, 5.0, 24.75], [-2.92, 3.1, 24.75], [-0.79, 7.26, 23.59], [-3.06, 5.66, 23.38], [-3.44, 7.28, 23.38], [-4.08, 3.56, 23.35], [-5.64, 2.94, 23.35], [-3.2, 8.53, 21.77], [1.63, 6.04, 21.98], [-3.07, 2.77, 22.18], [-1.87, 5.37, 22.19], [-1.93, 8.02, 20.49], [0.3, 6.55, 21.26], [-0.39, 8.02, 21.2], [-1.32, 6.54, 21.11], [0.88, 2.4, 30.6], [1.74, 7.01, 31.01], [-1.88, 2.15, 30.77], [0.95, 5.42, 31.0], [-0.57, 4.75, 30.77], [-1.22, 3.44, 29.84], [-3.42, 4.55, 29.51], [1.88, 4.5, 29.74], [-0.2, 0.34, 29.75], [-0.29, 2.98, 28.49], [-4.47, 5.07, 28.31], [1.38, 3.48, 28.44], [0.31, 1.35, 28.45], [-2.42, 4.04, 27.16], [0.22, 4.01, 27.17], [-5.15, 3.98, 27.15], [-0.8, 1.95, 27.17], [-4.0, 6.26, 27.15], [-4.68, 5.18, 25.85], [-0.16, 2.91, 25.83], [0.22, 1.22, 25.93], [1.42, 3.63, 25.94], [-3.66, 4.66, 24.62], [-1.22, 3.45, 24.62], [2.91, 6.61, 24.75], [1.97, 4.72, 24.76], [0.78, 2.46, 23.58], [-1.35, 0.81, 23.4], [-1.88, 2.42, 23.4], [0.82, 5.11, 23.39], [-0.8, 4.6, 23.39], [-1.63, 3.68, 21.98], [-3.28, 4.43, 21.79], [1.87, 4.34, 22.17], [-0.17, 0.47, 22.17], [-0.31, 3.17, 21.26], [-4.55, 4.93, 20.49], [1.32, 3.18, 21.1], [0.39, 1.7, 21.19]], "largest_force_eV_per_A": 0.026}, "notes_on_the_results": {"warnings": ["ScB₁₂ has few states at its Fermi level, which its faces, strain or doping can therefore move, and it's calculated without spin–orbit coupling.", "In the joined cell, through much of the slab of ScB₁₂, some distances between neighbours have changed by about 0.3 Å beyond any strain, so it may no longer have the structure that is named."]}, "run_times": ["structure search with the learned potential PET-MAD and D3 (138 atoms): 262 s on 16 vCPUs (Intel Xeon).", "r²SCAN+rVV10 relaxation of a slab in our DFT code, 5 runs (60 to 138 atoms): 29 to 123 s each on 16 vCPUs (AMD EPYC, Intel Xeon).", "r²SCAN+rVV10 single point of a slab in our DFT code, 2 runs (138 atoms): 277 to 278 s each on 60 vCPUs (Intel Xeon).", "r²SCAN+rVV10 single point of a slab in our DFT code, 3 runs (60 to 78 atoms): 60 to 133 s each on 16 vCPUs (AMD EPYC, Intel Xeon)."]}